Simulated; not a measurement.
{"formula": "CuInF5", "space_group": "C2/c", "property": "magnetic ground state among collinear orders", "method": {"name": "r²SCAN+U (U = 3 eV on Cu)", "program": "dft", "known_error": "It can choose the wrong order, or give one to a crystal that really has none, and on three antiferromagnets of divalent Cu in our tests, r²SCAN with a U made the strongest coupling 1.3 to 1.9 times the measured one. Its competing phases and elements may have used one too. Put on one zero, their energies agreed within 0.13 meV per atom in nine of ten, but about one magnetic run in fifty ended in another state."}, "notes": ["The moments are spins alone, and a site's is that within a sphere whose radius is about 0.4 of its atom's shortest bond.", "A label such as F3 counts that element's sites, in the structure's order.", "In our tests on five chlorides and bromides, the gap in r²SCAN with a U was up to 1.5 eV too narrow. We have tested no fluoride, whose gap may be several eV too narrow."], "caution": "Some of these results are doubtful; see the notes after them.", "structure": {"cell": {"a": 8.38, "b": 6.92, "c": 6.944, "beta": 111.92}, "sites": [["Cu", "4a", 0, 0, 0], ["In", "4e", 0, 0.4434, 0.25], ["F", "4e", 0, 0.1229, 0.25], ["F", "8f", 0.0203, 0.3274, 0.9631], ["F", "8f", 0.2364, 0.0544, 0.6344]], "relaxed_in": "r²SCAN+U (U = 3 eV on Cu)", "starting_structure": "a calculated one from the Alexandria database"}, "values": {"magnetic_order": "antiferromagnetic", "kind_of_order_is_decided_in_this_method": true, "net_moment_μB_per_formula_unit": 0.0, "site_moments_μB": {"Cu": [0.81, -0.81], "F3": [0.04, -0.04]}, "list_of_orders": [{"order": "spins opposed in all of the Cu–Cu pairs at 3.47 Å and all at 5.43 Å", "energy_meV_per_magnetic_atom": -8.6}, {"order": "spins opposed in all of the Cu–Cu pairs at 3.47 Å and half at 5.43 Å", "energy_meV_per_magnetic_atom": -8.5}, {"order": "the ground state's order (spins opposed in all of the Cu–Cu pairs at 3.47 Å and none at 5.43 Å)", "energy_meV_per_magnetic_atom": -8.4}, {"order": "spins opposed in half of the Cu–Cu pairs at 3.47 Å and all at 5.43 Å", "energy_meV_per_magnetic_atom": -4.5}, {"order": "parallel spins", "energy_meV_per_magnetic_atom": 0}]}, "ground_state": {"method": "r²SCAN+U", "program": "dft", "energy_above_hull_meV_per_atom": 30}, "notes_on_the_results": {"notes": ["By their coarse meshes of k-points, the list's energies can be several meV off.", "Spins are opposed in all of the Cu–Cu pairs at 3.47 Å. The spins form alternating (001) layers, 3.2 Å apart.", "This is the lowest state found from ten collinear starts. The list's distances and energies, per Cu, are from rougher runs with fewer k-points, on the structure relaxed from parallel spins. With the full k-points, and relaxed only where that promised a gain, this state lies 8.4 meV per Cu below parallel spins. Relaxing this order promised next to no gain, so its structure is the one to which the parallel start relaxed. The order that is lowest in the list has no final run to set against this one, so the pattern of the opposed spins is in doubt. The list leaves out further states, from −4.4 up.", "The electrons with a U may settle in several states, and this is the lowest that a search found in this cell."]}}